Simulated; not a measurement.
{"formula": "Tl2NbCl6", "space_group": "I4/mmm", "property": "effective masses", "method": {"name": "r²SCAN+rVV10 without spin–orbit coupling or phonons, as the bare bands' conductivity masses, averaged over each edge's carriers at 300 K", "program": "The DFT code and BoltzTraP2 26.3.1", "known_error": "We have no test on magnets, whose masses depend strongly on the functional."}, "notes": ["A carrier's mass is the harmonic mean over directions.", "The distance to the next band is the least at one k-point, among the states within 0.1 eV of the edge.", "Spin–orbit coupling on its heavy atoms can change the masses markedly.", "The moments are held in their order, which a real crystal may have lost at 300 K. Another order, even of nearly the same energy, can halve or double a heavy mass.", "Values are capped at 50 mₑ. A heavier mass is only rough, and the interpolation's noise can make it far too light.", "The remaining notes are on the crystal's structure and ground state.", "Without a U, the gap in r²SCAN+rVV10 of a compound with moments on an open d shell can be several times too narrow.", "r²SCAN+rVV10 can choose the wrong magnetic order, or give one to a crystal that really has none."], "caution": "Some of these results are doubtful; see the notes after them.", "structure": {"cell": {"a": 7.169, "c": 9.247}, "sites": [["Tl", "4d", 0, 0.5, 0.25], ["Nb", "2a", 0, 0, 0], ["Cl", "4e", 0, 0, 0.256], ["Cl", "8h", 0.2407, 0.2407, 0]], "relaxed_in": "r²SCAN+rVV10", "starting_structure": "a calculated one, made by putting other elements into a structure from the Materials Project or the Crystallography Open Database and relaxing it with the learned potential PET-OMat"}, "values": {"electron_mass_mₑ": 2.1, "electron_masses_by_direction_mₑ": {"in the ab plane": 2.3, "along c": 1.8}, "electron_density_of_states_mass_mₑ": 3.7, "effective_density_of_conduction_states_at_300_K_per_cm3": 1.8e+20, "distance_to_the_next_conduction_band_of_its_spin_eV": 0.0, "hole_mass_mₑ": 2.5, "hole_masses_by_direction_mₑ": {"in the ab plane": 1.7, "along c": "over 50"}, "hole_density_of_states_mass_mₑ": 3.7, "effective_density_of_valence_states_at_300_K_per_cm3": 1.8e+20, "distance_to_the_next_valence_band_of_its_spin_eV": 2.39}, "ground_state": {"method": "r²SCAN+rVV10", "program": "dft", "energy_above_hull_meV_per_atom": 0, "magnetic_order": "antiferromagnetic"}, "notes_on_the_results": {"notes": ["Two bands of one spin meet at the conduction bottom, to within 5 meV.", "Holes: 1.69 mₑ in the ab plane and 11000 along c, with a harmonic mean of 2.54. Their density-of-states mass, with all bands and valleys, is 3.73 mₑ. At the edge's own wavevector, the next band of its spin lies 2.46 eV lower. Among the states within 0.1 eV of the edge, that vertical distance falls to about 2.39 eV.", "The gap of these bands, 0.29 eV, is well under HSE06's, 1.44, so their edges may be other states than the real ones, or have other shapes.", "The magnetic cell is twice as large as the crystal's primitive cell. That folds the bands, so the next band can be the same one, brought from another wavevector.", "The remaining notes are on the crystal's structure and ground state.", "The crystal's relaxation began in space group Fm-3m with 9 atoms in the primitive cell, and didn't keep that symmetry."]}, "run_times": {"this_property": ["r²SCAN+rVV10 single point with band energies, 5 runs (18 atoms, 128 k-points, spin-polarised): from 9 s (bands at 20 k-points) to 1.9 min (bands at 320 k-points) on 16 vCPUs, summing to 3.9 min.", "BoltzTraP2, band interpolation and Boltzmann transport (18 atoms, 6 bands, 238 irreducible k-points): 3 s on 4 vCPUs (AMD EPYC).", "Together these used 63 vCPU-minutes."]}}